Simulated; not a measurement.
{"formula": "AgBiOTe", "space_group": "P4/nmm", "property": "band gap", "method": {"name": "HSE06, without phonons or spin–orbit coupling, but for the values that name the coupling", "program": "dft", "known_error": "In our tests on 56 compounds of Tl, Pb or Bi, HSE06 without spin–orbit coupling missed the measured gap by 0.5 eV on average, and was usually too wide."}, "notes": ["HSE06's band edges were sought on its k-mesh, at points where the ground state's bands lie at or near their edges, and where its own levels pointed to a narrower gap. So a place that symmetry doesn't fix is usually taken from those bands, and is only rough.", "The change that spin–orbit coupling makes to the gap is from HSE06 made self-consistent with it.", "In our tests on 16 gaps under 4 eV, HSE06 with the coupling was 0.2 eV narrower than measured on average, and it can be 1 eV narrower in an ionic crystal.", "Coordinates of k are in the reciprocal axes of the conventional cell.", "The remaining notes are on the crystal's structure and ground state.", "The ground state's two gaps alone don't show whether spin–orbit coupling has inverted the bands."], "caution": "Some of these results are doubtful; see the notes after them.", "structure": {"origin_choice": 2, "cell": {"a": 4.094, "c": 10.139}, "sites": [["Ag", "2a", 0.75, 0.25, 0], ["Bi", "2c", 0.25, 0.25, 0.3823], ["O", "2b", 0.75, 0.25, 0.5], ["Te", "2c", 0.25, 0.25, 0.7968]], "relaxed_in": "r²SCAN", "starting_structure": "a calculated one, made by putting other elements into a structure from the Materials Project or the Crystallography Open Database and relaxing it with the learned potential PET-OMat"}, "values": {"band_gap_eV": 0.59, "gap_type": "indirect", "valence_top_at": "near k = (0.39, 0, 0.5)", "conduction_bottom_at": "Γ", "least_direct_gap_eV": 0.96, "least_direct_gap_at": "Z", "band_gap_with_spin_orbit_eV": 0.37, "least_direct_gap_with_spin_orbit_eV": 0.51}, "ground_state": {"method": "r²SCAN", "program": "dft", "energy_above_hull_meV_per_atom": 13, "band_gap_eV": 0.33, "band_gap_with_spin_orbit_eV": 0.14, "magnetic_order": "none"}, "notes_on_the_results": {"notes": ["In so narrow a gap the coupling may have inverted the bands, which this calculation doesn't check."]}, "run_times": {"this_property": ["HSE06 single point with band energies (8 atoms, 147 k-points, bands at 7 k-points): 40 s on 16 vCPUs (AMD EPYC).", "HSE06 single point (8 atoms, 147 k-points): 24 s on 16 vCPUs (AMD EPYC).", "HSE06+SOC single point with band energies, 2 runs (8 atoms, 147 k-points): 2.8 min (bands at 5 k-points) and 2.9 min (bands at 2 k-points) on 32 vCPUs (AMD EPYC).", "Together these used 3.3 vCPU-hours."]}}